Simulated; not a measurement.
{"formula": "KIn3S5", "space_group": "C2/m", "property": "refractive index and optical absorption", "method": {"name": "r²SCAN by independent particles, moved to HSE06's gap, without excitons, local fields, phonons or spin–orbit coupling", "program": "dft", "known_error": "In our tests on 54 crystals with direct gaps over 1.2 eV, it missed the refractive index measured below the gap by 3% on average, while Abbe numbers were about a quarter too high, and absorption near the edge was often only half the measured."}, "notes": ["The onsets share the error of HSE06's gap. In our tests on 150 semiconductors to which it gave 1 to 4 eV, HSE06 missed the measured gap by 0.3 eV on average, and was up to about 1 eV too narrow in ionic ones.", "The remaining notes are on the crystal's structure and ground state.", "The gap in r²SCAN is typically 20 to 30% too narrow, by our tests."], "structure": {"cell": {"a": 20.631, "b": 3.86, "c": 12.977, "beta": 122.62}, "sites": [["K", "4i", 0.2449, 0, 0.3104], ["In", "2a", 0, 0, 0], ["In", "2c", 0, 0, 0.5], ["In", "4i", 0.3362, 0, 0.0966], ["In", "4i", 0.4538, 0, 0.6971], ["S", "4i", 0.0709, 0, 0.8881], ["S", "4i", 0.1163, 0, 0.4528], ["S", "4i", 0.2365, 0, 0.8689], ["S", "4i", 0.4107, 0, 0.8416], ["S", "4i", 0.4373, 0, 0.3438]], "relaxed_in": "r²SCAN", "starting_structure": "a calculated one from the Open Quantum Materials Database"}, "values": {"refractive_index_at_long_wavelengths": 2.44, "electronic_permittivity": 5.95, "refractive_index_at_589_nm": 2.61, "refractive_index_at_589_nm_by_polarisation": {"at 46° from a": 2.58, "along b": 2.62, "at 13° from c": 2.64}, "birefringence_at_long_wavelengths": 0.049, "birefringence_at_589_nm": 0.055, "abbe_number": null, "onset_of_direct_absorption_at_1_per_μm_eV": 2.76, "onset_above_band_gap_eV": 0.33, "onset_of_direct_absorption_at_10_per_μm_eV": 3.19, "direct_absorption_at_589_nm_per_μm": 0, "efficiency_of_an_ideal_solar_cell_0.5_μm_thick_by_direct_absorption_percent": 7.1}, "ground_state": {"method": "r²SCAN", "program": "dft", "energy_above_hull_meV_per_atom": 0, "magnetic_order": "none"}, "notes_on_the_results": {"notes": ["Every transition is moved up by 0.41 eV, which makes the least direct gap 2.52 eV, as in HSE06. The band gap in HSE06 is 2.43 eV, and without phonons nothing is absorbed between the two.", "The transition across r²SCAN's least direct gap, at Γ, is weak: its Kane energy 2|p|²/m is 0.04 eV, as a mean over polarisations. That is summed over the 3 transitions within about 0.03 eV of the lowest. The first transition at that point whose mean Kane energy is 1 eV or more lies 0.16 eV higher.", "Some polarisation reaches 1 per μm at 2.69 eV, and at 2.87 eV all of them do, a spread of 0.18 eV. The first polarisation lies at 16° from a and the last along b, 90° apart.", "Up to 10 eV, the mean ε₂, smoothed by 0.1 eV, has a peak of 9.4 at 6.6 eV.", "The mean index rises by 0.1747 from 656 to 486 nm, for an Abbe number of 9.2, which doesn't count, since the crystal absorbs at or near those wavelengths.", "Sunlight (AM1.5G) offers 7.1 mA/cm² above the band gap of 2.43 eV, of which a film 500 nm thick on a mirror, with no reflection at its front, absorbs 3.7 by direct transitions. With only the radiative loss of a perfect absorber with that gap, a film's efficiency would be 7.1%."]}, "run_times": {"this_property": ["HSE06 single point with band energies (18 atoms, 24 k-points, bands at 2 k-points): 38 s on 16 vCPUs (Intel Xeon).", "r²SCAN single point with independent-particle optics (18 atoms, 48 k-points, 158 bands, k·p interpolation between the k-points): 1.7 min on 4 vCPUs (Intel Xeon).", "r²SCAN single point with independent-particle optics (18 atoms, 48 k-points, 1 k-point for the optics, 31 empty bands): 37 s on 4 vCPUs (Intel Xeon).", "Together these used 19 vCPU-minutes."]}}